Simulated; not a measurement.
{"formula": "Rb2TlAlF6", "space_group": "Fm-3m", "property": "refractive index and optical absorption", "method": {"name": "r²SCAN by independent particles, moved to HSE06's gap, without excitons, local fields, phonons or spin–orbit coupling", "program": "dft", "known_error": "In our tests on 54 crystals with direct gaps over 1.2 eV, it missed the refractive index measured below the gap by 3% on average, while Abbe numbers were about a quarter too high, and absorption near the edge was often only half the measured."}, "notes": ["The onsets share the error of HSE06's gap. In our tests on ten halides of Tl or Pb, HSE06 without spin–orbit coupling missed the measured gap by 0.3 eV on average, either way.", "In our tests on five halides of Tl or Pb, HSE06's gap with the coupling was 0.4 to 1.0 eV narrower than the measured one.", "The remaining notes are on the crystal's structure and ground state.", "Without spin–orbit coupling, the gap in r²SCAN of a halide of Tl or Pb is typically about 10% too narrow.", "With spin–orbit coupling a gap in r²SCAN is usually too narrow, so it needn't be nearer the real one than the gap without."], "caution": "Some of these results are doubtful; see the notes after them.", "values": {"refractive_index_at_long_wavelengths": 1.55, "electronic_permittivity": 2.39, "refractive_index_at_589_nm": 1.56, "abbe_number": 48, "onset_of_direct_absorption_at_1_per_μm_eV": 6.64, "onset_above_band_gap_eV": 0.16, "onset_of_direct_absorption_at_10_per_μm_eV": 6.67, "direct_absorption_at_589_nm_per_μm": 0, "efficiency_of_an_ideal_solar_cell_0.5_μm_thick_by_direct_absorption_percent": 0.0}, "structure": {"cell": {"a": 8.879}, "sites": [["Rb", "8c", 0.25, 0.25, 0.25], ["Tl", "4a", 0, 0, 0], ["Al", "4b", 0.5, 0.5, 0.5], ["F", "24e", 0.2957, 0, 0]], "relaxed_in": "r²SCAN", "starting_structure": "a calculated one from the Materials Project"}, "ground_state": {"method": "r²SCAN", "program": "dft", "energy_above_hull_meV_per_atom": 14, "magnetic_order": "none"}, "notes_on_the_results": {"notes": ["Every transition is moved up by 0.69 eV, which makes the least direct gap 6.64 eV, as in HSE06. The band gap in HSE06 is 6.49 eV, and without phonons nothing is absorbed between the two.", "The transition across r²SCAN's least direct gap, at L, is allowed: its Kane energy 2|p|²/m is 2.45 eV, as a mean over polarisations.", "Up to 14 eV, the mean ε₂, smoothed by 0.1 eV, has 8 peaks, of which the lowest in energy and the most prominent are 4.1 at 6.9 eV, 5.1 at 7.6 eV, 2.1 at 8.8 eV and 1.5 at 12.3 eV.", "Spin–orbit coupling, which is left out, narrows the least direct gap by 0.34 eV, and may move the onsets by as much."]}, "run_times": {"this_property": ["HSE06 single point with band energies (10 atoms, 3×3×3 k-mesh, bands at 5 k-points): 5 s on 16 vCPUs (Intel Xeon).", "r²SCAN single point with independent-particle optics (10 atoms, 5×5×5 k-mesh, 76 bands, k·p interpolation between the k-points): 19 s on 4 vCPUs (Intel Xeon).", "r²SCAN single point with independent-particle optics (10 atoms, 5×5×5 k-mesh, 1 k-point for the optics, 24 empty bands): 7 s on 4 vCPUs (Intel Xeon).", "Together these used 3.1 vCPU-minutes."]}}